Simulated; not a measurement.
{"kind": "the pinning of a ferroelectric domain wall by a point defect", "material": "HfO₂", "phase": "the polar orthorhombic phase (Pca2₁), with its long axis a, its polar and spacer layers of oxygen stacked along b, and its polar axis c. Its non-polar parent is taken as the cubic fluorite", "condition": "on its own relaxed lattice", "wall": "180° wall on (100), with the tetragonal pattern kept and the polar layers in register", "domains": "B is A under the operation (−a,b,−c) about a cation's site of the cubic fluorite. The tetragonal pattern is the oxygen columns' alternating shift along a.", "route": "As the wall moves, each oxygen stays within its own tetrahedron of cations.", "defect": "Gd in place of Hf, with a charge of −1", "site": "at (0, 0, 0) of the non-polar parent's cell", "method": "Plane-wave PAW DFT at 0 K, with no applied field and no zero-point energy, in our DFT code, whose builds are named with the runs below. The main method is r²SCAN+rVV10, on whose forces the structures were relaxed. The periodic cell has 192 sites and two walls, and is 42 Å long. Its vectors are held at the clean cell's, midway through a step. The defect repeats every 7.1 Å along the wall, one to 51 Å², and every energy is for that area. A uniform background balances its charge, with no correction. Its images make a charged sheet, whose field can attract a wall that is more polarisable than a domain. One wall was put at 6 places, 2.6 Å apart. At each, the defect began on its own site, wherever the switching had carried that, and its diffusion wasn't searched. Deep in a domain the defect lies 11.8 Å or more from either wall. Each time DFT relaxed it, the learned potential PET-MAD then relaxed 11 shaken copies, and DFT tried the lowest other forms that it found, and those from the wall's other places, if any. PET-MAD also relaxed up to 10 starts each time with one nearby oxygen moved by about 1 Å. DFT tried up to three low forms from those, and any like forms from the other places, short of a hop, which lowered none of the structures. A wall's stated distance leaves out any slide or lean of under a fifth of a step. At its lowest place, the host's moves and any empty site count from a clean cell whose wall lies only about there, which can shift them by 0.1 Å or more. A climbing elastic band joins each place to the next. It began on the clean wall's path, and on another too where PET-MAD found a lower one from other orders of the moving rows. The values in r²SCAN, PBEsol, LDA and HSE06 are single points on the main method's structures, stretched to each one's own lattice, which tend to agree better than separate relaxations would. Our DFT code's energies are on a shifted 2×2×1 k-mesh, at a cutoff of 540 eV (510 in HSE06). Its search for lower electronic states was on for each of those points, which were closed shells, without spin. Gd's 4f shell is held in the core, as in a 3+ ion.", "numerical_checks": "For 55 cases in AlN, GaN and ZnO, a cell of 1.5 or 2 times the area, with longer columns, changed 54 bindings by 0.012 eV on average (7% of their mean size, and 0.15 eV at most, though some under 0.04 eV rose by half or more), and one by 0.22 eV, or 46% (GaN's N vacancy with a charge of +3, which took another form in the wider cell). But the barrier through the defect, less the clean wall's, fell in 46 of the 47 that have one, on average by about 100% of its mean size, and in nine enough to change its sign. For three defects in PbTiO₃, at 2.25 times the area, those two changes were 27% and 87%. For six at HfO₂'s Pbca wall, at twice the area, they were 7% and 104%, and for a charged vacancy the second changed sign. At another of HfO₂'s (010) walls three bindings fell by 8 to 38%, most for a charged vacancy that had held the wall partway through a step. So barriers, and such bindings, hold only for the cell that is named. Other walls of fluorites, and the niobates, hadn't been compared so. In 16 cases VASP's bindings on the same structures differed by 4% on average. Three times as many shaken copies changed none of 15 defects in AlN, HfO₂ and PbTiO₃ by over 1 meV, but shakes can miss a lower form altogether. Only fluorites can have had such starts, and the method says if they did. ", "series": ["The 180° wall on (100), with the tetragonal pattern kept and the polar layers in register, moving so that each oxygen stays within its own tetrahedron of cations, in HfO₂, on its own relaxed lattice, with a defect at (0, 0, 0) of the non-polar parent's cell, in a supercell of 192 sites, changing the defect", "The 180° wall on (100), with the tetragonal pattern kept and the polar layers in register, moving so that each oxygen stays within its own tetrahedron of cations, with Gd in place of a cation, with a charge of −1, at (0, 0, 0) of the non-polar parent's cell, in a supercell of 192 sites, changing the crystal"], "lab_check": "No measured wall energy, barrier or binding energy was found for HfO₂ or ZrO₂, so these values are unchecked. Of the first twelve 180° walls calculated in Hf₀.₅Zr₀.₅O₂, the main method's lowest is the one that is locally Pbca, which is the one that has been imaged (PMC8814215). That is a weak test, since earlier calculations agree. A preprint's line scans find more La at two of HfO₂'s walls than in the domains (arXiv:2603.15041), and our mark, set beforehand, was that La paired with a vacancy binds by over 0.05 eV at more than half of the walls. It does so at four of the six that were calculated, one of them by only 0.07 eV, and the other two give no binding, since the vacancy hops. That too is weak, as it tests only a sign, and our rule for telling a hop was settled after those runs.", "doubts": ["A free wall's step shifts one domain by 0.7 Å against the other. The fixed cell hinders that, which favours places midway through a step.", "Some of these results are doubtful; see the notes after them."], "frame": "The wall lies in the xy plane, with the domain A above it and B below, and a step moves it upwards, so that B grows. From the non-polar parent, A's cations are shifted against its anions towards +x, and B's towards −x, and at a 90° wall both towards +z as well. A row is a line of atoms along x.", "meanings": "The binding energy is how far the lowest of the wall's places lies below the defect deep in the domain that it prefers. It's about zero or negative for a defect that repels the wall. The highest climb is the largest rise from any place to a later one as the wall passes, where steps beyond those calculated are taken to have the clean barrier.", "binding_energy_eV": {"r²SCAN+rVV10": 0.099, "r²SCAN": 0.102, "PBEsol": 0.088, "LDA": 0.086, "HSE06": 0.096}, "energy_deep_in_B_less_that_deep_in_A_eV": {"r²SCAN+rVV10": 0.005, "r²SCAN": 0.005, "PBEsol": 0.004, "LDA": 0.004, "HSE06": 0.003}, "clean_wall's_barrier_eV": {"r²SCAN+rVV10": 0.308, "r²SCAN": 0.321, "PBEsol": 0.321, "LDA": 0.316, "HSE06": 0.337}, "barrier_of_the_step_through_the_defect_upwards_and_downwards_eV": {"r²SCAN+rVV10": [0.016, 0.016], "r²SCAN": [0.008, 0.007], "PBEsol": [0.031, 0.031], "LDA": [0.041, 0.042], "HSE06": [0.022, 0.02]}, "highest_climb_to_pass_the_defect_upwards_and_downwards_eV": {"r²SCAN+rVV10": [0.413, 0.407], "r²SCAN": [0.428, 0.423], "PBEsol": [0.413, 0.408], "LDA": [0.406, 0.402], "HSE06": [0.436, 0.433]}, "agreement": "The methods agree on the sign of the defect's binding energy to the wall, and span 16% of the largest value. The methods agree on the sign of the barrier of the step through the defect, as the mean of its two directions, less the clean wall's, and span 13% of the largest value. The methods agree on the sign of the highest climb to pass the defect, in the harder direction, less the clean wall's barrier, and span 16% of the largest value.", "as_the_wall_passes": {"states": ["defect deep in A", "wall 6.6 Å below the defect", "top of band 1", "wall 3.9 Å below the defect", "top of band 2", "wall 1.3 Å below the defect", "top of band 3", "wall 1.3 Å above the defect", "top of band 4", "wall 3.9 Å above the defect", "top of band 5", "wall 6.5 Å above the defect", "defect deep in B"], "energies_eV": {"r²SCAN+rVV10": [0.0, -0.017, 0.297, -0.097, 0.206, 0.071, 0.087, 0.071, 0.205, -0.099, 0.296, -0.015, 0.005], "r²SCAN": [0.0, -0.017, 0.307, -0.098, 0.224, 0.082, 0.09, 0.083, 0.223, -0.102, 0.306, -0.015, 0.005], "PBEsol": [0.0, -0.016, 0.312, -0.085, 0.233, 0.083, 0.114, 0.083, 0.233, -0.088, 0.311, -0.014, 0.004], "LDA": [0.0, -0.017, 0.309, -0.085, 0.218, 0.067, 0.108, 0.066, 0.219, -0.086, 0.309, -0.014, 0.004], "HSE06": [0.0, -0.017, 0.321, -0.092, 0.242, 0.086, 0.108, 0.088, 0.24, -0.096, 0.319, -0.017, 0.003]}}, "in_r²SCAN+rVV10": {"clean_wall_energy_mJ_per_m2": 276, "single_domain": {"lattice_Å": {"a": 5.231, "b": 5.018, "c": 5.043}, "change_of_polarisation_as_the_wall_passes_by_Berry_phases_µC_per_cm2": 108.0}, "deep_in_A": {"Gd in place of Hf": {"distances_to_the_nearest_counter_ions_Å": [2.16, 2.24, 2.3, 2.31, 2.32, 2.36, 2.36, 3.14], "Bader_charge": 2.2}, "furthest_move_of_a_host_atom": "O, by 0.21 Å"}, "deep_in_B": {"Gd in place of Hf": {"distances_to_the_nearest_counter_ions_Å": [2.16, 2.24, 2.29, 2.31, 2.32, 2.36, 2.36, 3.14], "Bader_charge": 2.2}, "furthest_move_of_a_host_atom": "O, by 0.21 Å"}, "at_the_lowest_of_the_wall's_places": {"Gd in place of Hf": {"distances_to_the_nearest_counter_ions_Å": [2.18, 2.24, 2.29, 2.29, 2.34, 2.37, 2.39, 2.9], "Bader_charge": 2.21}, "furthest_move_of_a_host_atom": "O, by 0.21 Å"}}, "from_the_last_filled_level_to_the_first_empty_one_on_the_k-mesh_deep_in_A_deep_in_B_and_at_the_lowest_place_eV": {"about": "The charged sheet bends the bands across this cell, which can narrow these by 1 eV or more, and in a squat cell its images can widen them. So they're neither the crystal's gap nor a lone defect's level.", "r²SCAN+rVV10": [4.35, 4.29, 4.23], "HSE06": [5.44, 5.38, 5.32], "with_the_walls_and_no_defect": {"r²SCAN+rVV10": 4.85, "HSE06": 6.02}}, "structure_in_r²SCAN+rVV10": {"about": "The atoms within 3.9 Å of the defect at the lowest of the wall's places, in Å from it.", "atoms": ["Gd 0.000 0.000 0.000", "O -0.890 -1.749 0.947", "O 1.309 1.141 1.423", "O -0.790 -0.963 -1.916", "O 1.984 -0.942 -0.660", "O -1.320 1.519 -1.202", "O -1.312 1.091 1.648", "O 1.292 1.484 -1.360", "O 1.578 -1.495 1.915", "O -3.216 -0.894 -0.604", "Hf 2.539 0.091 -2.345", "Hf 2.463 2.415 0.273", "Hf -2.547 0.099 -2.352", "Hf -2.513 2.401 0.268", "O -0.718 3.350 0.807", "Hf 0.018 2.408 2.594", "Hf -0.013 2.408 -2.687", "Hf 2.531 -2.616 0.268", "Hf -2.580 -2.603 0.273", "Hf -0.027 -2.691 2.555", "Hf -0.013 -2.607 -2.687", "Hf 2.448 0.052 2.907", "Hf -2.551 0.059 2.915"]}, "notes_on_the_results": {"doubts": ["The clean barrier in this cell is 12% below that of the same wall in its narrowest cell, for equal areas."]}, "run_times": ["r²SCAN+rVV10 relaxation of the unit cell in our DFT code, with starts or steps proposed by the learned potential PET-MAD, and its Berry phases (12 atoms): 73 s on 8 vCPUs (AMD EPYC).", "r²SCAN+rVV10 relaxations and elastic bands of a clean wall in our DFT code, with starts or steps proposed by the learned potential PET-MAD (96 atoms): 3,454 s on 8 vCPUs (AMD EPYC).", "r²SCAN+rVV10 single points in our DFT code, with a search for lower electronic states (96 atoms): 697 s on 8 vCPUs (AMD EPYC).", "r²SCAN+rVV10 relaxations and elastic bands of the clean wall in the defect's cell, in our DFT code, with starts or steps proposed by the learned potential PET-MAD (192 atoms): 2,606 s on 32 vCPUs (AMD EPYC).", "r²SCAN+rVV10 relaxations of the defect with the wall at one place, in our DFT code, with starts or steps proposed by the learned potential PET-MAD, 8 runs (192 atoms): 226 to 337 s each on 16 vCPUs (AMD EPYC, Intel Xeon).", "r²SCAN+rVV10 relaxations in our DFT code, where the defect's forms at the wall's places differed, from each other's: 10 s on 16 vCPUs (AMD EPYC).", "a search by the learned potential PET-MAD for forms of the defect with one anion moved far, and r²SCAN+rVV10 relaxations in our DFT code of any low ones, 8 runs: 95 to 194 s each on 16 vCPUs (AMD EPYC, Intel Xeon).", "r²SCAN+rVV10 elastic bands of one step of the wall, in our DFT code, with starts or steps proposed by the learned potential PET-MAD, 5 runs (192 atoms): 1,196 to 1,977 s each on 16 vCPUs (AMD EPYC, Intel Xeon).", "r²SCAN+rVV10 single points in our DFT code, with a search for lower electronic states, 2 runs (192 atoms): 1,169 to 8,044 s each on 16 vCPUs (AMD EPYC, Intel Xeon).", "r²SCAN relaxation of the unit cell in our DFT code, with starts or steps proposed by the learned potential PET-MAD, and its Berry phases (12 atoms): 61 s on 8 vCPUs (AMD EPYC).", "r²SCAN single points in our DFT code, with a search for lower electronic states, 2 runs (192 atoms): 1,146 to 2,401 s each on 16 vCPUs (AMD EPYC, AMD EPYC 9R45).", "PBEsol relaxation of the unit cell in our DFT code, with starts or steps proposed by the learned potential PET-MAD, and its Berry phases (12 atoms): 63 s on 8 vCPUs (AMD EPYC).", "PBEsol single points in our DFT code, with a search for lower electronic states, 2 runs (192 atoms): 296 to 2,488 s each on 16 vCPUs (AMD EPYC, Intel Xeon 6975P-C).", "LDA relaxation of the unit cell in our DFT code, with starts or steps proposed by the learned potential PET-MAD, and its Berry phases (12 atoms): 55 s on 8 vCPUs (AMD EPYC).", "LDA single points in our DFT code, with a search for lower electronic states, 2 runs (192 atoms): 282 to 2,522 s each on 16 vCPUs (AMD EPYC, Intel Xeon 6975P-C).", "HSE06 relaxation of the unit cell in our DFT code, with starts or steps proposed by the learned potential PET-MAD (12 atoms): 63 s on 8 vCPUs (AMD EPYC).", "HSE06 single points in our DFT code, with a search for lower electronic states, 2 runs (192 atoms): 195 to 391 s each on one H100."]}